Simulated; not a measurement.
{"series": "Mean threshold displacement energies in the CuAu-ordered zinc blende structure", "what_changes": "the crystal and the struck atom", "about": "These values are gathered from the members' own records, and the series may have further members that aren't given here. A pair of members is compared in the methods that have both. The methods disagree on it if two put it in opposite orders, each by more than any stated margin, and it's otherwise too close to tell if one is within that margin. Signs are counted likewise. A percentage is null where the mean size is within the margin. Agreement between methods doesn't show that they're right.", "quantities": [{"quantity": "the mean over random directions of the threshold for any lasting damage, in eV", "methods_and_checks": ["Molecular dynamics in r²SCAN, in VASP, from rest, in cells of about 140 to 200 atoms. The damage may be among any of the crystal's elements, and not only the struck one. In tetrahedral semiconductors this method passed its check against measurements. It sets r²SCAN's least threshold for a vacancy and an interstitial, over 10 to 16 directions, against one study's least threshold for each atom, as measured by irradiation with electrons: Si in Si, 10.4 against 12.9 eV (−19%, Loferski and Rappaport, Phys. Rev. 111, 432 (1958)); Ge in Ge, 9.52 against 14.5 eV (−34%, Loferski and Rappaport, Phys. Rev. 111, 432 (1958)); C in diamond, 31.1 against 35 eV (−11%, Phys. Rev. B 14, 3690 (1976)); C in SiC (3C), 18 against 21 eV (−14%, Limoge, C. R. Physique 9, 370 (2008)); As in GaAs, 10.4 against 10 eV (+4%, Barry et al., IEEE Trans. Nucl. Sci. 37, 1726 (1990)); P in InP, 10.4 against 8 eV (+30%, Massarani and Bourgoin, Phys. Rev. B 34, 2470 (1986)); Ga in GaN, 23.7 against 19 eV (+25%, IEEE Trans. Nucl. Sci. (2002)). The median error is 19%, against a pass mark of 25%. Of the 13 pairs whose measured values differ by a factor of 1.5 or more, 11 are in the right order, against a mark of 80%, and the error in their log ratios is 32% of those ratios' size, against a mark of 50%. Our rule for an empty site was changed after InP's first results had been seen. That is 7 of the 14 atoms that were planned, and the rest were left out for their cost and their little use in chips. Indium in InP wasn't among them, as its two measurements disagree (3 to 4 eV, and 6.7), but our 10.4 eV is at least 55% over both, and with 6.7 the pairs' order would just miss its mark. Our damage may be among any element and has to last only a picosecond or less, whereas a measurement is put down to one element, and sees only defects that last far longer."], "members": [{"member": "As, bonded to 2 Ga and 2 In, in InGaAs2 (CuAu-ordered zinc blende structure)", "note": "It's the mean of only 6 directions, with a standard error of 7%. In 1 of its 6 directions, the kick empties a site of another element, and none of As.", "r²SCAN": 12.8}, {"member": "Ga, bonded to 4 As, in InGaAs2 (CuAu-ordered zinc blende structure)", "note": "It's the mean of only 6 directions, with a standard error of 20%. In 1 of its 6 directions, the kick empties a site of another element, and none of Ga.", "r²SCAN": 16.5}, {"member": "In, bonded to 4 As, in InGaAs2 (CuAu-ordered zinc blende structure)", "note": "It's the mean of only 6 directions, with a standard error of 37%. In 2 of its 6 directions, the kick empties a site of another element, and none of In.", "r²SCAN": 23.2}]}, {"quantity": "the mean over random directions of the threshold for a vacancy and an interstitial, in eV", "methods_and_checks": ["Molecular dynamics in r²SCAN, in VASP, from rest, in cells of about 140 to 200 atoms. The damage may be among any of the crystal's elements, and not only the struck one. In tetrahedral semiconductors this method passed its check against measurements. It sets r²SCAN's least threshold for a vacancy and an interstitial, over 10 to 16 directions, against one study's least threshold for each atom, as measured by irradiation with electrons: Si in Si, 10.4 against 12.9 eV (−19%, Loferski and Rappaport, Phys. Rev. 111, 432 (1958)); Ge in Ge, 9.52 against 14.5 eV (−34%, Loferski and Rappaport, Phys. Rev. 111, 432 (1958)); C in diamond, 31.1 against 35 eV (−11%, Phys. Rev. B 14, 3690 (1976)); C in SiC (3C), 18 against 21 eV (−14%, Limoge, C. R. Physique 9, 370 (2008)); As in GaAs, 10.4 against 10 eV (+4%, Barry et al., IEEE Trans. Nucl. Sci. 37, 1726 (1990)); P in InP, 10.4 against 8 eV (+30%, Massarani and Bourgoin, Phys. Rev. B 34, 2470 (1986)); Ga in GaN, 23.7 against 19 eV (+25%, IEEE Trans. Nucl. Sci. (2002)). The median error is 19%, against a pass mark of 25%. Of the 13 pairs whose measured values differ by a factor of 1.5 or more, 11 are in the right order, against a mark of 80%, and the error in their log ratios is 32% of those ratios' size, against a mark of 50%. Our rule for an empty site was changed after InP's first results had been seen. That is 7 of the 14 atoms that were planned, and the rest were left out for their cost and their little use in chips. Indium in InP wasn't among them, as its two measurements disagree (3 to 4 eV, and 6.7), but our 10.4 eV is at least 55% over both, and with 6.7 the pairs' order would just miss its mark. Our damage may be among any element and has to last only a picosecond or less, whereas a measurement is put down to one element, and sees only defects that last far longer."], "members": [{"member": "As, bonded to 2 Ga and 2 In, in InGaAs2 (CuAu-ordered zinc blende structure)", "note": "It's the mean of only 6 directions, with a standard error of 7%. In 1 of its 6 directions, the kick empties a site of another element, and none of As.", "r²SCAN": 12.8}, {"member": "Ga, bonded to 4 As, in InGaAs2 (CuAu-ordered zinc blende structure)", "note": "It's the mean of only 6 directions, with a standard error of 17%. In 2 of its 6 directions, the kick empties a site of another element, and none of Ga.", "r²SCAN": 18.5}, {"member": "In, bonded to 4 As, in InGaAs2 (CuAu-ordered zinc blende structure)", "note": "It's the mean of only 6 directions, with a standard error of 37%. In 4 of its 6 directions, the kick empties a site of another element, and none of In.", "r²SCAN": 29.2}]}]}